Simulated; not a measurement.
{"formula": "GaPOSe3", "space_group": "P1", "property": "dielectric response", "method": {"name": "r²SCAN perturbation theory, at 0 K", "program": "dft", "known_error": "In our tests against measurements, in r²SCAN, electronic permittivities of main-group and closed-shell compounds were typically 4% too high (65 crystals), and static ones under 20 were 4% off (85, mostly measured at room temperature)."}, "notes": ["The indices and the reflectance, at normal incidence, hold well below the gap and above the vibrations, and the polarisability is by Clausius and Mossotti's relation. A single permittivity is a mean over directions, and the single index and the reflectance follow from the mean electronic permittivity. The principal indices are listed lowest first, and the birefringence is their spread.", "Tensors have x along a and y in the plane of a and b, and a Born tensor is that of the atom at its site's listed position, with a row for each direction of the field. An element's sites are numbered in the structure's order.", "The listed frequencies are harmonic, at Γ and transverse, with each degenerate set given once. Stability away from Γ wasn't calculated.", "The static permittivity is for a cell that keeps its shape, so it leaves out any part from a piezoelectric strain.", "The remaining notes are on the crystal's structure and ground state.", "The gap in r²SCAN is typically 20 to 30% too narrow, by our tests."], "caution": "Some of these results are doubtful; see the notes after them.", "structure": {"cell": {"a": 5.493, "b": 6.012, "c": 5.871, "alpha": 120.26, "beta": 114.47, "gamma": 91.11}, "sites": [["Ga", "1a", 0, 0, 0], ["P", "1a", 0.7765, 0.2342, 0.4752], ["O", "1a", 0.8692, 0.0199, 0.2645], ["Se", "1a", 0.1396, 0.6033, 0.7884], ["Se", "1a", 0.4217, 0.3521, 0.2522], ["Se", "1a", 0.6294, 0.1032, 0.6981]], "relaxed_in": "r²SCAN", "starting_structure": "a calculated one from the Open Quantum Materials Database"}, "values": {"static_permittivity": 8.03, "electronic_permittivity": 5.29, "ionic_permittivity": 2.74, "refractive_index": 2.3, "principal_refractive_indices": [2.11, 2.344, 2.432], "birefringence": 0.322, "reflectance_below_the_gap": 0.155, "electronic_polarisability_Å3_per_formula_unit": 20.5, "static_permittivity_tensor": [[7.17, 0.18, 1.16], [0.18, 8.44, -0.28], [1.16, -0.28, 8.49]], "electronic_permittivity_tensor": [[4.94, 0.05, 0.6], [0.05, 5.64, -0.3], [0.6, -0.3, 5.29]], "born_charges_e": [{"site": "Ga", "mean": 2.91, "tensor": [[2.93, 0.5, 0.03], [-1.16, 2.8, 0.06], [0.12, 0.28, 3.0]]}, {"site": "P", "mean": 3.11, "tensor": [[3.16, -0.73, 0.16], [1.7, 3.02, -0.16], [0.33, -0.3, 3.15]]}, {"site": "O", "mean": -2.46, "tensor": [[-3.07, 0.32, 1.34], [-0.15, -1.49, -0.09], [1.44, -0.29, -2.83]]}, {"site": "Se1", "mean": -1.24, "tensor": [[-0.84, -0.04, -0.49], [-0.18, -1.73, -0.6], [-0.61, -0.43, -1.15]]}, {"site": "Se2", "mean": -1.15, "tensor": [[-1.48, 0.06, -0.56], [-0.05, -0.79, 0.06], [-0.71, 0.08, -1.18]]}, {"site": "Se3", "mean": -1.16, "tensor": [[-0.7, -0.1, -0.48], [-0.15, -1.81, 0.72], [-0.56, 0.65, -0.98]]}], "infrared_active_frequencies_cm-1": [54, 87, 102, 142, 154, 176, 213, 237, 245, 278, 306, 415, 443, 461, 962], "permittivity_that_each_adds": [0.21, 0.18, 0.28, 0.21, 0.06, 0.01, 0.18, 0.37, 0.13, 0.25, 0.02, 0.14, 0.26, 0.28, 0.16], "other_optical_frequencies_cm-1": [], "highest_polar_longitudinal_frequency_cm-1": 1014}, "ground_state": {"method": "r²SCAN", "program": "dft", "energy_above_hull_meV_per_atom": 96, "magnetic_order": "none"}, "notes_on_the_results": {"notes": ["The k-mesh may be coarse for the vibrations. It wasn't refined further, since a small error in their forces would change the static permittivity by under 4%.", "Of the 2.74 that the ions add to the mean permittivity, 0.37 comes from the vibration at 237 cm⁻¹ (kinetic energy 39% Se, 38% Ga and 23% O), 0.28 from that at 461 cm⁻¹ (49% P and 41% O) and 0.28 from that at 102 cm⁻¹ (70% Se and 24% Ga). The lowest vibration that adds 0.1 or more is at 54 cm⁻¹ (90% Se), and adds 0.21. The polar vibrations' mean frequency, weighted by what each adds and taken over inverse squares, is 133 cm⁻¹.", "The lowest optical vibration's kinetic energy is 90% Se, and the highest one's 68% O and 32% P."]}, "run_times": {"this_property": ["r²SCAN DFPT Γ-point phonons, permittivity and Born charges with their ground state (6 atoms, 5×5×5 k-mesh, further k-points of its own for the field's response): 51 s on 16 vCPUs (Intel Xeon)."]}}